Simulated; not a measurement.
{"formula": "BaNiRhCu", "space_group": "R3m", "property": "electric field gradients and quadrupole couplings", "method": {"name": "r²SCAN", "program": "our DFT code", "known_error": "In our tests on 74 crystals, 83 quadrupole couplings of various elements lay typically 10% from the measured ones, and within 25% four times in five, though small ones can be far off."}, "notes": ["The gradients are for atoms at rest. Vzz is the tensor's principal value of largest size. A coupling is the size of eQVzz/h, for the isotope's tabulated quadrupole moment Q (Stone, IAEA, INDC(NDS)-0833, 2021).", "The gradient at Ni is less sure than the known error says. In our repeats of gradients over 0.3 × 10²¹ V/m² that passed our other checks, our DFT code's and VASP's sizes differed by over a quarter at 17 of 48 sites of Ni and 12 of 44 of Ir, against 4% of all others."], "caution": "Some of these results are doubtful; see the notes after them.", "structure": {"cell": {"a": 4.236, "c": 16.162}, "sites": [["Ba", "3a", 0, 0, 0], ["Ni", "3a", 0, 0, 0.1823], ["Rh", "3a", 0, 0, 0.5062], ["Cu", "3a", 0, 0, 0.8144]], "relaxed_in": "r²SCAN", "starting_structure": "a calculated one from the Alexandria database"}, "values": {"sites": {"Ba": {"Vzz_1e21_V_per_m2": -16.8, "asymmetry": 0.0, "isotope": "137Ba", "quadrupole_coupling_size_MHz": 95.9, "highest_NQR_line_MHz": 47.9}, "Ni": {"Vzz_1e21_V_per_m2": -5.63, "asymmetry": 0.0, "isotope": "61Ni", "quadrupole_coupling_size_MHz": 22.1, "highest_NQR_line_MHz": 11.0}, "Rh": {"Vzz_1e21_V_per_m2": -2.77, "asymmetry": 0.0}, "Cu": {"Vzz_1e21_V_per_m2": 4.8, "asymmetry": 0.0, "Vzz_axis": "along c", "isotope": "63Cu", "quadrupole_coupling_size_MHz": 25.5, "highest_NQR_line_MHz": 12.8}}}, "ground_state": {"method": "r²SCAN", "program": "our DFT code", "energy_above_hull_meV_per_atom": 13, "magnetic_order": "none"}, "notes_on_the_results": {"notes": ["By Löwdin's projections, Cu's d orbitals hold 9.70 electrons, and dxy + dx²−y² − (dxz + dyz)/2 − dz² is −0.08, with z along the axis of Vzz. These counts move charge from anions to cations, so they compare only between sites with like neighbours, and to about 0.03 electron. A positive imbalance makes Vzz more positive, but uneven p orbitals, which aren't counted, often outweigh it.", "At Ba, Ni and Rh, a coarser mesh of k-points may change the gradient by up to a quarter, or by 0.04 × 10²¹ V/m² where it is small."]}, "run_times": {"this_property": ["Our DFT code, r²SCAN single point with electric field gradients, 2 runs (4 atoms): 20 s (5,324 k-points) and 35 s (12,544 k-points) on 16 vCPUs (AMD EPYC).", "Our DFT code, r²SCAN single point (4 atoms, 2,560 k-points): 49 s on 4 vCPUs (AMD EPYC).", "Together these used 18 vCPU-minutes."]}}